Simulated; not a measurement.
{"material": "amorphous Si₇₃B₂₇ oxide", "family": "silicate glasses and oxynitrides", "design": {"base": "Si", "second": "B", "second_percent": 27, "third": null, "third_percent": 0, "fourth": null, "fourth_percent": 0, "nitrogen": 0}, "nominal_atomic_percent": {"B": 9.42, "O": 65.1, "Si": 25.48}, "method": "The learned potential PET-MAD-S 1.6 cooled 6 melts of about 102 atoms (starting temperature 4200 to 4500 K) at 120 K/ps, with its pressure corrected to DFT's, to 45% of their starting temperature, and then to 300 K in a few ps. r²SCAN+rVV10 then relaxed each glass's atoms and volume at 0 K. Springs kept the hot anions from pairing. So fast a quench leaves more disorder than a real glass has, and the composition may really crystallise or unmix. VASP then calculated the cells in r²SCAN+rVV10 at one k-point, without spin. A cell counts as relaxed if no force is over 0.15 eV/Å. A learned potential proposes how the ions follow a strain or a field, and directions in which it slides are pinned. That can leave one cell's modulus a fifth too high. The moduli are Voigt's averages, an upper bound. Neighbours are counted within 1.32 times the cation's usual distance to its three nearest anions, and their means are over the cations. The mean bond length averages each kind of bond's median. The formation energy is from the elements' crystals and molecules, whose runs had their own cutoff and k-meshes, with no correction. The electrons' responses are plain r²SCAN's. The spectrum is of independent electrons on a finer mesh, with the empty bands raised by HSE06's shift. Tauc's line is fitted where α is 30,000 to 200,000 per cm, and no gap is given where it ends well below the cells' lowest transitions. The index is at 633 nm, from ε∞ in a finite field, with that spectrum's dispersion.", "check_against_measurements": {"summary": "Against measurements on dense films and bulk glasses of oxides and oxynitrides, this method's mean error, and its root-mean-square error in a change, were: density 1% low and 5% (45 cases); Young's modulus 18% low and 21% (29 cases); index 1% high and 3% (34 cases); dielectric constant κ 3% low and 37% (76 cases); Tauc gap 13% low and 23% (31 cases, and 1 with no value). Over amorphous materials of all sorts, they were 1% high and 2% for 50 bond lengths, and 1% high and 13% for 53 coordination numbers. No formation energy or thermal conductivity was compared.", "properties": {"density": {"bar": "met", "least_change_taken_as_resolved": "12%"}, "Young's modulus": {"bar": "missed, with an error in a change of 21% (23% among films), against a bar of 11% and 64% for predicting no change", "least_change_taken_as_resolved": "26%"}, "refractive index": {"bar": "missed, with an error in a change of 4.1% among films, against a bar of 3.5% and 19% for predicting no change", "least_change_taken_as_resolved": "7%"}, "dielectric constant κ": {"bar": "missed, with an error in a change of 37% (45% among films), against a bar of 15% and 90% for predicting no change", "least_change_taken_as_resolved": "45%"}, "Tauc gap": {"bar": "missed, with an error in a change of 23%, against a bar of 9% and 39% for predicting no change", "least_change_taken_as_resolved": "26%"}, "mean bond length": {"bar": "missed, with an error in a change of 2.7% among films, against a bar of 2% and 22% for predicting no change", "least_change_taken_as_resolved": "4%"}, "mean coordination number": {"bar": "missed, with an error in a change of 13% (15% among films), against a bar of 10% and 69% for predicting no change", "least_change_taken_as_resolved": "17%"}}}, "density_g_per_cm3": {"mean": 2.086, "standard_error": 0.037, "cells": 6}, "youngs_modulus_gpa": {"mean": 47.369, "standard_error": 2.95, "cells": 6}, "refractive_index": {"mean": 1.458, "standard_error": 0.011, "cells": 4}, "static_dielectric_constant": {"mean": 3.624, "standard_error": 0.099, "cells": 4}, "tauc_gap_ev": {"mean": 8.101, "standard_error": 0.09, "cells": 4}, "mean_coordination": {"mean": 3.718, "standard_error": 0.006, "cells": 6}, "mean_bond_length_angstrom": {"mean": 1.565, "standard_error": 0.002, "cells": 6}, "formation_energy_ev_per_atom": {"mean": -2.851, "standard_error": 0.007, "cells": 6}, "reuss_lower_bound_on_youngs_modulus_gpa": 38.888, "neighbours": {"B": {"O": {"number": 2.966, "median_distance_angstrom": 1.367}}, "O": {"B": {"number": 0.433, "median_distance_angstrom": 1.367}, "Si": {"number": 1.562, "median_distance_angstrom": 1.62}}, "Si": {"O": {"number": 4.0, "median_distance_angstrom": 1.62}}}, "spectrum": {"note": "Near and below the gap it includes the defect states that so fast a quench leaves.", "photon_energy_ev": [7.1, 7.6, 8.1, 8.6, 9.1, 9.6, 10.1, 10.6, 11.1], "epsilon_2": [0.001, 0.008, 0.032, 0.105, 0.326, 0.754, 1.116, 1.394, 1.616]}, "notes_on_the_results": {"remarks": ["HSE06's highest filled and lowest empty levels at Γ, which may be a defect's, lie 7.27, 7.04, 7.06, 7.27 eV apart in the cells. It puts the six levels on each side of the gap 1.14 eV further apart, on average, than r²SCAN does.", "Tauc's line is fitted to the cells' mean r²SCAN spectrum of independent electrons, raised by that much, where α is 30,000 to 200,000 cm⁻¹. α first reaches 10,000 cm⁻¹ at 8.20 eV and 100,000 cm⁻¹ at 9.20 eV.", "The cells' own indices are 1.468, 1.452, 1.482, 1.430, and those cells' mean density is 2.113 g/cm³."]}, "run_times": ["melt and quench on the learned potential PET-MAD-S 1.6 (with VASP's single points, to correct its pressure) (103 atoms): 7,369 s on 4 vCPUs (AMD EPYC).", "r²SCAN+rVV10 relaxation in VASP, 6 runs (98 to 103 atoms): 267 to 592 s each on 16 vCPUs (AMD EPYC, Intel Xeon).", "r²SCAN response to a field in VASP, 4 runs (98 to 103 atoms): 655 to 1,531 s each on 16 vCPUs (AMD EPYC, Intel Xeon).", "r²SCAN response to a field in VASP (again, by damped steps, as the Born charges had missed their sum rule), 3 runs (98 to 103 atoms): 1,503 to 2,003 s each on 16 vCPUs (AMD EPYC, Intel Xeon).", "r²SCAN+rVV10 force constants in VASP, 4 runs (98 to 103 atoms): 392 to 739 s each on 16 vCPUs (AMD EPYC, Intel Xeon).", "r²SCAN+rVV10 elastic constants in VASP, 6 runs (98 to 103 atoms): 740 to 1,042 s each on 16 vCPUs (AMD EPYC, Intel Xeon).", "HSE06 levels in VASP, 4 runs (98 to 103 atoms): 130 to 225 s each on 16 vCPUs (AMD EPYC).", "r²SCAN optical spectrum in VASP, 4 runs (98 to 103 atoms): 430 to 717 s each on 16 vCPUs (AMD EPYC, Intel Xeon).", "melt and quench on the learned potential PET-MAD-S 1.6, 5 runs (98 to 103 atoms): 2,999 to 7,600 s each on 4 vCPUs (AMD EPYC, Intel Xeon)."]}